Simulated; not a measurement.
{"formula": "AgIn3As2Se2", "space_group": "P-4m2", "property": "relaxed structure and formation energy", "method": {"name": "r²SCAN+rVV10", "program": "dft", "known_error": "On compounds with a large volume per atom in our tests, it missed measured formation enthalpies by 0.06 eV per atom and volumes by 1.7% on average. Its competing phases and elements may have used any of our builds. Put on one zero, their energies agreed within 0.13 meV per atom in nine of ten, but about one magnetic run in fifty ended in another state."}, "notes": ["A learned potential took the relaxation's first steps, and DFT finished it. No distortion of lower symmetry was looked for, except any that an order of spins or orbitals brings, so the crystal may be unstable against one.", "The hull is built from a list of measured and predicted phases of these elements, in the same method. Most of those were relaxed by a learned potential and then loosely by DFT, which in a few left the potential's cell as it was.", "In our tests the cohesive energies of 22 transition metals missed by 0.4 eV per atom on average, and a compound carries its elements' errors in proportion.", "A label such as In1 counts that element's sites, in the structure's order.", "The formation energy is relative to fcc Ag, fcc In, grey As and trigonal Se.", "Our list of phases has no other structure of this formula, so none was compared.", "r²SCAN+rVV10 puts Cu's and Ag's filled d levels too high, so such a compound's gap is typically 0.6 to 1.1 eV too narrow, and can close."], "caution": "Some of these results are doubtful; see the notes after them.", "values": {"formation_energy_eV_per_atom": -0.422, "energy_above_hull_meV_per_atom": 11, "cohesive_energy_eV_per_atom": 3.25, "band_gap_eV": 0.0, "states_at_fermi_level_per_eV_per_atom": 0.002, "unenhanced_sommerfeld_coefficient_mJ_per_K2_per_mol_of_atoms": 0.004, "density_g_per_cm3": 5.66, "volume_Å3_per_atom": 27.89, "magnetic_order": "none", "dimensions_of_bonding": 3, "is_polar": false, "nearest_neighbours_Å": {"In–As": 2.62, "In–Se": 2.62, "Ag–Se": 2.63}, "neighbours": {"Ag": "4 Se at 2.63 Å [AgSe₄ tetrahedron]", "In1": "4 As at 2.63 Å [InAs₄ tetrahedron]", "In2": "2 As at 2.62 Å and 2 Se at 2.62 Å [InAs₂Se₂ tetrahedron]", "As": "4 In (2 at 2.62 and 2 at 2.63 Å)", "Se": "2 In at 2.62 Å and 2 Ag at 2.63 Å"}, "lowest_mixture_of_other_formulas": [{"formula": "InAs", "space_group": "F-43m", "share_of_atoms": 0.438, "formation_energy_eV_per_atom": -0.36, "structure_is_from": "the Materials Project"}, {"formula": "AgIn5Se8", "space_group": "F-43m", "share_of_atoms": 0.438, "formation_energy_eV_per_atom": -0.63, "structure_is_by_analogy": true}, {"formula": "Ag", "share_of_atoms": 0.094}, {"formula": "As", "share_of_atoms": 0.031}], "energy_above_that_mixture_meV_per_atom": 11}, "structure": {"cell": {"a": 4.267, "c": 12.253}, "sites": [["Ag", "1a", 0, 0, 0], ["In", "1d", 0, 0, 0.5], ["In", "2f", 0.5, 0.5, 0.2507], ["As", "2g", 0, 0.5, 0.375], ["Se", "2g", 0, 0.5, 0.8741]], "relaxed_in": "r²SCAN+rVV10", "before_relaxation": {"source": "a calculated one, made by putting other elements into a structure from the Materials Project or the Crystallography Open Database and relaxing it with the learned potential PET-OMat", "space_group": "P-4m2", "cell": {"a": 4.344, "c": 12.429}, "sites": [["Ag", "1a", 0, 0, 0], ["In", "1d", 0, 0, 0.5], ["In", "2f", 0.5, 0.5, 0.2502], ["As", "2g", 0, 0.5, 0.3747], ["Se", "2g", 0, 0.5, 0.8751]]}}, "notes_on_the_results": {"notes": ["The states at the Fermi level are averaged over about 0.1 eV. The mesh of k-points doesn't resolve so few, so they and the Sommerfeld coefficient are only rough.", "Through its 4 Se, Ag shares corners with 4 Ag (Ag–Se–Ag 108°) and 8 In. Through its 4 As, In1 shares corners with 12 In (In–As–In 109 to 110°). Through its 2 As and 2 Se, In2 shares corners with 4 Ag and 8 In (In–As/Se–In 109 to 110°).", "The AgIn₅Se₈ in the mixture lies 6 meV per atom below a measured form, which is in space group P-42m (COD 1509418).", "No moments survive from a start with parallel spins.", "Any gap is under 0.05 eV, as the valence and conduction bands touch or nearly do. They are at most 0.04 eV apart."]}, "run_times": {"relaxation_and_ground_state": ["r²SCAN+rVV10 single point, 4 runs (8 atoms): from 15 s (50 k-points, spin-polarised) to 25 s (384 k-points) on 4 vCPUs (AMD EPYC), summing to 76 s.", "r²SCAN+rVV10 relaxation (8 atoms, 243 k-points, 5 steps): 15 s on 16 vCPUs (AMD EPYC).", "r²SCAN+rVV10 single point with band energies, 2 runs (8 atoms, 196 k-points): 17 s (bands at 333 k-points) and 22 s (bands at 121 k-points) on 16 vCPUs.", "r²SCAN+rVV10 single point with band energies (8 atoms, 196 k-points, bands at 3 k-points): 16 s on 4 vCPUs (AMD EPYC).", "Together these used 21 vCPU-minutes."]}}